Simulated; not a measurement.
{"formula": "MoO2Br2", "space_group": "Cc", "property": "Seebeck coefficient against doping and temperature", "of": {"carriers": "holes"}, "method": {"name": "Boltzmann equation at a constant relaxation time, on HSE06's bands with spin–orbit coupling, as our own script fitted them to its levels and r²SCAN's", "program": "The DFT code and BoltzTraP2 26.3.1", "known_error": "In our only tests with gaps over 1 eV in r²SCAN, on three oxides and TiCoSb, whose gaps reach 2.2 eV, it fell short of all 14 measured coefficients, typically by a third."}, "notes": ["Each mass is that of one parabolic band with as many holes and the same conductivity or Seebeck coefficient.", "The values without an axis are for grains of all orientations side by side. In so low a symmetry the axes are the conductivity's principal ones, which are found anew at each doping and temperature.", "While one sign of carrier conducts, the coefficient depends on how the relaxation time changes with energy, and not on its length. The second set of values has scattering in proportion to the density of states, which in doped crystals missed measurements by more, nearly always falling short, and sometimes had the wrong sign.", "Doping only moves the Fermi level in the static crystal's bands, which is crude at 10²¹ per cm³. Phonon drag and polarons are left out, and whether the crystal can be so doped or so heated isn't calculated.", "The remaining notes are on the crystal's structure and ground state.", "The gap in r²SCAN+rVV10 is typically 20 to 30% too narrow, by our tests."], "caution": "Some of these results are doubtful; see the notes after them.", "structure": {"cell": {"a": 15.43, "b": 3.91, "c": 7.65, "beta": 104.21}, "sites": [["Mo", "4a", 0, 0.0686, 0], ["O", "4a", 0, 0.0111, 0.7742], ["O", "4a", 0, 0.4927, 0.5197], ["Br", "4a", 0.1611, 0.0198, 0.6227], ["Br", "4a", 0.3389, 0.4805, 0.9632]], "relaxed_in": "r²SCAN+rVV10", "starting_structure": "a calculated one from the Materials Project"}, "values": {"net_doping_per_cm3": [1e+18, 1e+19, 1e+20, 1e+21], "seebeck_coefficient_microvolt_per_K": {"300 K": [580, 384, 204, 85], "600 K": [701, 503, 310, 141], "900 K": [756, 558, 361, 174]}, "seebeck_coefficient_with_scattering_by_density_of_states_microvolt_per_K": {"300 K": [500, 304, 126, 32], "600 K": [610, 412, 221, 77], "900 K": [677, 479, 284, 113]}, "seebeck_coefficient_by_axis_microvolt_per_K": {"best conducting": {"300 K": [585, 388, 208, 83], "600 K": [700, 502, 308, 134], "900 K": [750, 552, 355, 165]}, "second": {"300 K": [582, 386, 205, 79], "600 K": [694, 496, 302, 128], "900 K": [743, 545, 348, 158]}, "third": {"300 K": [555, 359, 182, 118], "600 K": [727, 529, 341, 197], "900 K": [809, 611, 415, 232]}}, "conductivity_over_relaxation_time_1e18_per_ohm_m_s": {"300 K": [0.019, 0.19, 1.8, 16], "600 K": [0.016, 0.16, 1.6, 14], "900 K": [0.014, 0.14, 1.4, 13]}, "conductivity_over_relaxation_time_by_axis_1e18_per_ohm_m_s": {"best conducting": {"300 K": [0.033, 0.33, 3.2, 29], "600 K": [0.029, 0.29, 2.9, 25], "900 K": [0.024, 0.24, 2.4, 22]}, "second": {"300 K": [0.017, 0.17, 1.7, 14], "600 K": [0.015, 0.15, 1.4, 12], "900 K": [0.012, 0.12, 1.2, 10]}, "third": {"300 K": [0.0068, 0.067, 0.6, 4.5], "600 K": [0.0056, 0.056, 0.55, 5.6], "900 K": [0.0059, 0.059, 0.59, 6.1]}}, "undoped_seebeck_coefficient_microvolt_per_K": {"900 K": -10}, "undoped_seebeck_coefficient_with_scattering_by_density_of_states_microvolt_per_K": {"900 K": -205}, "undoped_seebeck_coefficient_by_axis_microvolt_per_K": {"best conducting": {"900 K": -126}, "second": {"900 K": -454}, "third": {"900 K": 1104}}, "undoped_conductivity_over_relaxation_time_1e18_per_ohm_m_s": {"900 K": 4.5e-05}, "undoped_conductivity_over_relaxation_time_by_axis_1e18_per_ohm_m_s": {"best conducting": {"900 K": 8.6e-05}, "second": {"900 K": 2.9e-05}, "third": {"900 K": 2e-05}}, "undoped_carriers_of_each_sign_per_cm3": {"900 K": 1600000000000000.0}, "fermi_level_below_the_valence_band_top_eV": {"300 K": [-0.1, -0.04, 0.03, 0.15], "600 K": [-0.28, -0.16, -0.03, 0.13], "900 K": [-0.48, -0.3, -0.12, 0.09]}, "conductivity_mass_in_electron_masses": {"300 K": [1.5, 1.5, 1.5, 1.8], "600 K": [1.7, 1.7, 1.7, 1.9], "900 K": [2.0, 2.0, 2.0, 2.2]}, "seebeck_mass_in_electron_masses": {"300 K": [2.0, 2.0, 2.1, 3.0], "600 K": [2.5, 2.5, 2.6, 2.8], "900 K": [2.6, 2.6, 2.6, 2.5]}, "highest_power_factor_over_relaxation_time_1e10_W_per_m_K2_s": {"300 K": 12, "600 K": 29, "900 K": 38}, "doping_at_that_power_factor_per_cm3": {"300 K": 9e+20, "600 K": 9e+20, "900 K": 1e+21}, "seebeck_coefficient_at_that_power_factor_microvolt_per_K": {"300 K": 88, "600 K": 146, "900 K": 174}, "with_a_coefficient_of_at_least_100_microvolt_per_K": {"highest_power_factor_over_relaxation_time_1e10_W_per_m_K2_s": {"300 K": 11}, "doping_at_that_power_factor_per_cm3": {"300 K": 7e+20}, "seebeck_coefficient_at_that_power_factor_microvolt_per_K": {"300 K": 100}}, "gap_of_these_bands_eV": 1.98}, "ground_state": {"method": "r²SCAN+rVV10", "program": "dft", "energy_above_hull_meV_per_atom": 0, "magnetic_order": "none"}, "notes_on_the_results": {"notes": ["The bands are r²SCAN's, corrected by a fit to HSE06's own levels at 45 k-points. Near the edges the fit misses a point that is left out of it by about 2 meV, on average.", "The bands have a gap of 1.98 eV, against a gap of 1.40 eV in r²SCAN with spin–orbit coupling.", "Within 0.3 eV of their top, the valence bands have maxima at Γ (one valley) and at the zone-boundary point k = (0, 0, 0.5) (one valley, 0.24 eV lower). Here k is in the reciprocal axes of the conventional cell. Valleys with a barrier of under 15 meV between them count as one. Where two bands cross, the interpolation can make the crossing look like a valley.", "The sums count the calculated bands' states within 1.2 eV of the band edges, with BoltzTraP2's limit on the Fermi function's argument (fd._FD_XMAX) set to 60. For the second set, our script finds the mean squared velocity at each energy in bins of 0.005 meV, on up to eight randomly shifted k-meshes.", "BoltzTraP2 interpolated the bands from 406 k-points that symmetry leaves distinct, and misses further points near the edges by about 3 meV. As a check, the sums were repeated with those further points in the interpolation, with other random shifts. That changes the given tables of Seebeck coefficients and conductivities by 3% or less, with a coefficient's size taken as at least 86 μV/K and at most 500.", "The undoped values hang on the gap, and the coefficient above all on the assumption that electrons and holes have the same relaxation time. At 900 K they hold only for a perfect crystal, since a real one's defects can outnumber so few carriers. At 300 and 600 K so few carriers cross the gap that they aren't given.", "The highest power factor is sought among the dopings of 10¹⁷ to 10²¹ per cm³ that give the coefficient the carriers' own sign, and leave the Fermi level within 0.5 eV of the gap. At 900 K it is still rising at one of those limits. At 300 K its coefficient is under 100 μV/K in size, so the carriers' own conduction of heat would leave a poor thermoelectric."]}, "run_times": {"this_property": ["r²SCAN single point, 2 runs (10 atoms): 7 s (36 k-points) and 16 s (160 k-points) on 4 vCPUs (AMD EPYC).", "r²SCAN single point with band energies (10 atoms, 36 k-points, bands at 109 k-points): 9 s on 16 vCPUs (AMD EPYC).", "r²SCAN single point with band energies (10 atoms, 36 k-points, bands at 32 k-points): 14 s on 4 vCPUs (AMD EPYC).", "r²SCAN+SOC single point with band energies, 7 runs (10 atoms, 36 k-points): from 10 s (bands at 9 k-points) to 29 s (bands at 100 k-points) on 16 vCPUs (AMD EPYC), summing to 2.1 min.", "Gaussian-process model of a hybrid's correction to the bands, 3 runs: 3 to 5 s each on 4 vCPUs (AMD EPYC), summing to 12 s.", "HSE06+SOC single point with band energies, 2 runs (10 atoms, 25 k-points, light settings): 2.0 min (bands at 16 k-points) and 2.2 min (bands at 20 k-points) on 16 vCPUs (AMD EPYC).", "BoltzTraP2, band interpolation and Boltzmann transport, 2 runs (10 atoms, 24 bands): 57 s (438 irreducible k-points) and 64 s (406 irreducible k-points) on 4 vCPUs (AMD EPYC).", "BoltzTraP2, band interpolation and search for valleys (10 atoms, 24 bands, 406 irreducible k-points): 4 s on 4 vCPUs (AMD EPYC).", "Together these used 1.9 vCPU-hours."]}}